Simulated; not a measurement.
{"formula": "Y2Cu4AlGe3", "space_group": "P-4m2", "property": "orbital make-up of the electronic states", "method": {"name": "r²SCAN, with Löwdin's projections of the states", "program": "our DFT code", "known_error": "In our tests on 61 crystals, our DFT code and VASP agreed within 0.05 eV on a centre and 1 point on a share nine times in ten, but another choice of orbitals often changes a share by 10 to 60% of itself, and typically moves a centre by 0.1 eV, or by 0.3 for an early metal's d and 0.7 for a metal's p."}, "notes": ["Our DFT code projects the states on free atoms' orbitals, made orthogonal by Löwdin's method, and our own script averages over energy, so counts and shares are approximate.", "A shell's centre is the mean energy of the middle 80% of its filled states, over all its element's atoms, and its marks are the means around their 10% and 90% points. Its count includes its share of the bonds, so a formally empty shell has one too.", "Energies are from the Fermi level, and states are counted down to −12 eV, or −17 for Y 4d, Al 3p, Ge 4s and Ge 4p. A shell may have gaps between its marks, so its centre is a mean and needn't be a level. Weight in a distant band can pull a mark far out, and the centre too.", "Densities of states are of both spins, and are converged to about 5%, except beside narrow peaks and in dips. Those at the Fermi level are averaged over about 0.1 eV, so beside a steep edge they take in its tail.", "The rest of the states lies in shells that aren't named, such as most elements' outer s, or in no orbital, as between the atoms. Most metals' empty p shells aren't projected on, so their neighbours' counts and shares take in part of that weight.", "The d shell of Y is wide enough to take in part of the neighbours' states, so its weight in the filled states and at the Fermi level can be too high."], "values": {"filled_shells": {"Y 4d": {"electrons_per_atom": 2.2, "centre_eV": -2.62, "lower_mark_eV": -7.7, "upper_mark_eV": -0.4}, "Cu 3d": {"electrons_per_atom": 9.7, "centre_eV": -3.7, "lower_mark_eV": -4.7, "upper_mark_eV": -2.5}, "Al 3p": {"electrons_per_atom": 2.4, "centre_eV": -3.81, "lower_mark_eV": -9.7, "upper_mark_eV": -0.8}, "Ge 4s": {"electrons_per_atom": 1.4, "centre_eV": -9.22, "lower_mark_eV": -10.8, "upper_mark_eV": -3.7}, "Ge 4p": {"electrons_per_atom": 3.3, "centre_eV": -3.37, "lower_mark_eV": -6.0, "upper_mark_eV": -0.8}}, "states_at_the_fermi_level_per_eV_per_atom": 0.3, "mean_states_per_eV_per_atom_in_ranges_from_the_fermi_level": {"−1.5 to 0 eV": 0.42, "−0.3 to 0 eV": 0.31, "0 to 0.3 eV": 0.32, "0 to 1.5 eV": 0.21}, "shares_at_the_fermi_level_percent": {"Ge 4p": 33, "Y 4d": 32, "Cu 3d": 14, "Al 3p": 8, "Ge 4s": 2, "the rest": 10}, "states_at_the_fermi_level_per_eV_per_atom_of_its_element": {"Y 4d": 0.48, "Cu 3d": 0.11, "Al 3p": 0.25, "Ge 4s": 0.022, "Ge 4p": 0.33}}, "structure": {"cell": {"a": 4, "c": 10.376}, "sites": [["Y", "2g", 0, 0.5, 0.2412], ["Cu", "1a", 0, 0, 0], ["Cu", "1b", 0.5, 0.5, 0], ["Cu", "2g", 0, 0.5, 0.6384], ["Al", "1c", 0.5, 0.5, 0.5], ["Ge", "1d", 0, 0, 0.5], ["Ge", "2g", 0, 0.5, 0.8661]], "relaxed_in": "r²SCAN", "starting_structure": "a calculated one from the Alexandria database"}, "ground_state": {"method": "r²SCAN", "program": "our DFT code", "energy_above_hull_meV_per_atom": 16, "magnetic_order": "none"}, "notes_on_the_results": {"notes": ["Within 1.5 eV of the Fermi level the density of states, per eV and atom and averaged over about 0.1 eV, is highest (0.60) at the lower end of that range. Within 1.5 eV of the Fermi level it is lowest (0.091) at +1.35 eV."]}, "run_times": {"this_property": ["Our DFT code, r²SCAN single point with density of states (10 atoms, 324 k-points, 1,792-point k-mesh for the density of states): 35 s on 16 vCPUs (AMD EPYC)."]}}